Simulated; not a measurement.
{"formula": "Rb3AuPb4", "space_group": "Pmmn", "property": "Mössbauer parameters", "of": {"nucleus": "197Au"}, "method": {"name": "r²SCAN", "program": "dft", "known_error": "Those of linear gold(I) were 11 to 38% too small, and those of square-planar gold(III) up to 1.9 mm/s off, most of all where the measured one is near zero."}, "notes": ["Spin–orbit coupling is left out, which can move the gradients at and beside Au and Pb. In our tests it moved some heavy elements' by next to nothing, and Bi's in Bi₂Se₃ by over half.", "The line was fitted to shifts from −1.47 to +2.45 mm/s, so one outside that range may be further off.", "The remaining notes are on the crystal's structure and ground state.", "Without spin–orbit coupling, the gap in r²SCAN of a compound of Pb, Bi or Po can be far wider than the real one, as it is in PbTe and Bi₂Te₃."], "caution": "The crystal's structure or ground state is in some doubt; see the notes after the results.", "values": {"sites": {"Au": {"isomer_shift_mm_per_s": null, "quadrupole_splitting_mm_per_s": -4.05, "Vzz_1e21_V_per_m2": -38.1, "asymmetry": 0.12, "Vzz_axis": "along c"}}}, "structure": {"origin_choice": 2, "cell": {"a": 7.182, "b": 13.408, "c": 6.896}, "sites": [["Rb", "2a", 0.25, 0.25, 0.0528], ["Rb", "4e", 0.25, 0.0001, 0.6753], ["Au", "2b", 0.25, 0.75, 0.8159], ["Pb", "4e", 0.25, 0.6292, 0.1674], ["Pb", "4f", 0.5213, 0.25, 0.5351]], "relaxed_in": "r²SCAN", "starting_structure": "a calculated one from the Materials Project"}, "ground_state": {"method": "r²SCAN", "program": "dft", "energy_above_hull_meV_per_atom": 0, "magnetic_order": "none"}, "notes_on_the_results": {"notes": ["The parameters are for atoms at rest. Velocities are for the γ ray of 77.3 keV. The splitting has the sign of eQVzz, for the ground level's tabulated quadrupole moment Q of +547 mb (Stone, IAEA, INDC(NDS)-0833, 2021).", "At Au the isomer shift comes out as +3.82 mm/s.", "By Löwdin's projections in the DFT code, Au's d orbitals hold 9.77 electrons, and dxy + dx²−y² − (dxz + dyz)/2 − dz² is +0.09, with z along the axis of Vzz. These counts move charge from anions to cations, so they compare only between sites with like neighbours, and to about 0.03 electron. A positive imbalance makes Vzz more positive, but uneven p orbitals, which aren't counted, often outweigh it.", "The isomer shift is against a source in Pt, from the density at the nucleus by a straight line that is fitted to the measured shifts of 12 sites. It misses those by nearly a fifth of their range, so the shift isn't given as a value.", "The remaining notes are on the crystal's structure and ground state.", "The crystal's relaxation moved far from the starting structure."]}, "run_times": {"this_property": ["r²SCAN single point with electric field gradients (16 atoms, 64 k-points): 42 s on 4 vCPUs (Intel Xeon).", "r²SCAN single point (16 atoms, 64 k-points): 66 s on 4 vCPUs (AMD EPYC).", "Together these used 7.2 vCPU-minutes."]}}